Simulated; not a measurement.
{"formula": "SrMg6Ga2", "space_group": "P4/mmm", "property": "Bader charges", "method": {"name": "r²SCAN, with Bader's analysis of the density", "program": "our DFT code", "known_error": "In our tests on over 100 crystals, our DFT code's and VASP's mean charges of an element differed by 0.01 e in the median, and by about 0.3 e at most, in perchlorates, where our DFT code's match a calculation with all the electrons."}, "notes": ["Sites are numbered by element in the order of the structure's list, and are given only where an element's atoms differ by 0.05 e or more.", "A Bader charge is not an oxidation state: in a salt it's usually smaller, and in an alloy it also counts how the atoms share the space.", "Our own script averages the atoms' charges, and gives any maximum of the density on a bond between two like atoms of a non-metal or metalloid to those atoms.", "Electrons between the atoms, as in an electride, count as an atom's unless the density has a maximum there."], "structure": {"cell": {"a": 4.551, "c": 10.206}, "sites": [["Sr", "1a", 0, 0, 0], ["Mg", "1b", 0, 0, 0.5], ["Mg", "1d", 0.5, 0.5, 0.5], ["Mg", "4i", 0, 0.5, 0.2816], ["Ga", "2h", 0.5, 0.5, 0.1236]], "relaxed_in": "r²SCAN", "starting_structure": "a calculated one from the Alexandria database"}, "values": {"mean_charges_e": {"Sr": 1.35, "Mg": 0.54, "Ga": -2.28}, "charges_of_unlike_sites_e": {"Mg1": -0.81, "Mg2": -0.13, "Mg3": 1.04}, "mean_basin_volumes_Å3": {"Sr": 20.9, "Mg": 17.6, "Ga": 42.3}}, "ground_state": {"method": "r²SCAN", "program": "our DFT code", "energy_above_hull_meV_per_atom": 3, "magnetic_order": "none"}, "run_times": {"this_property": ["Our DFT code, r²SCAN single point with Bader charges (9 atoms, 432 k-points): 22 s on 4 vCPUs (AMD EPYC)."]}}